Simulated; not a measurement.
{"reaction": "Ir(acac)3 → Ir(acac)2 + acac", "what": "Loss of acac from tris(acetylacetonato)iridium as a radical, in the gas", "ligands": {"acac": "acetylacetonato"}, "about": "Each species is calculated as one uncharged molecule in vacuum, in its lowest form found, whatever its form in a real solid, liquid or vapour. Molecules are chosen to fill series, and some have never been made.", "series": ["Loss of acac from M(acac)3 as a radical, in the gas", "Loss of X from IrX3 as a radical, in the gas"], "method": {"program": "The DFT code, in Gaussian basis sets, with all electrons and scalar relativity (X2C).", "structures": "Shapes, conformers and spins were searched with the learned potential OrbMol-v2. The lowest few of each spin were then relaxed in PBE0-D3(BJ), which also gave the harmonic vibrations. That used x2c-TZVPPall on C and H, and the energies' basis on other atoms.", "energies": "Single points on those structures, each with a search for lower electronic states, in x2c-TZVPPall (quadruple zeta from K on) with added diffuse functions, and with no counterpoise correction. Open shells are unrestricted, and so is a singlet where that lowers it. Each species has the spin that is lowest in ωB97M-V, which is the main method. ωB97M(2) is a double hybrid. Its second-order term can fail badly for a partly filled d shell, above all in the first row.", "thermal_terms": "An ideal gas at 1 bar, of rigid rotors with PBE0-D3(BJ)'s unscaled harmonic vibrations. The entropy of modes under about 100 cm⁻¹ is damped by Grimme's formula. Only one conformer counts, so entropies and free energies of floppy molecules are rough. All the methods share these terms, and the spin–orbit shift.", "charges_and_bond_orders": "Intrinsic charges and spin populations come from the DFT code's own form of intrinsic atomic orbitals, and bond orders are Wiberg–Mayer indices in similar orbitals.", "spin_orbit_coupling": "Its shift is that of self-consistent two-component PBE0, in a triple-zeta basis with spin–orbit core potentials on heavy atoms. A light degenerate radical has its first-order lowering instead, and a free F, Cl or Br atom has its hydride's shift plus that lowering (an atom's from the DFT code's built-in PBE atom)."}, "check_against_measurements": "This reaction counts as unchecked, as the check had too few cases like it. On 30 measured transition metals' bond enthalpies (nearly all to F, Cl or methyl, and none of them to Zr or Hf), ωB97M-V is off by a mean of 18 kJ/mol (4.8%), and passes the marks that were set beforehand.", "check_of_the_search": "Of 139 random reactions that were searched again, with 2.5 times the effort and other random starts, 0 of 263 species and 2 of 32 saddles came out over 4 kJ/mol lower. The largest fall in a barrier was 41 kJ/mol (13%). The reaction enthalpies moved by a mean of 0.1 kJ/mol (0.04%). That leaves out 1 whose repeat hadn't ended.", "products_less_reactants": {"enthalpy_at_298_K_kJ_per_mol": {"ωB97M-V": 311.5, "PBE0-D3(BJ)": 304.3, "r²SCAN-D4": 313.8, "ωB97M(2)": 330.1}, "agreement": "The 4 values agree on its sign. They span 26 kJ/mol, or 8% of ωB97M-V's.", "its_parts_kJ_per_mol": {"ωB97M-V electronic energy": 338.5, "spin–orbit shift": -13.1, "PBE0-D3(BJ) zero-point energy": -16.0, "heating to 298 K": 2.1}, "PBE0-D3(BJ)_entropy_at_298_K_J_per_mol_K": 233, "ωB97M-V_Gibbs_energy_at_1_bar_kJ_per_mol": {"298 K": 242, "500 K": 192, "700 K": 142}, "D3(BJ)_dispersion's_part_of_PBE0's_value_kJ_per_mol": 27.0}, "the_broken_bond_in_PBE0-D3(BJ)": {"ligand": "acac", "binds": "by 2 of its 2 possible donor atoms", "distances_Å": {"Ir–O": [2.001, 2.001]}, "sum_of_those_bonds'_orders": 0.88, "ligand's_intrinsic_charge_e": -0.42, "ligand's_Bader_charge_e": -0.56, "electronic_energy_to_part_the_unrelaxed_fragments_kJ_per_mol": 559, "their_relaxation_afterwards_kJ_per_mol": {"the rest": -167, "the ligand": -61}}, "ceilings_on_the_rate": {"method": "A rough ceiling, as no path was searched: the equilibrium constant, times the rate at which the two products would rejoin if every collision of hard spheres 5 Å across did so, and at most kT/h. A barrier to rejoining, a change of spin or the need to line up makes the real rate lower, perhaps by powers of ten. It's the forward rate alone, in the high-pressure limit, so a small molecule at a reactor's pressure can be far slower, and a surface far faster. The rates aren't checked against measurements, and an error of 10 kJ/mol changes one 8-fold at 300 °C. The methods share their entropies, whose error can be tenfold too, and isn't in the spread.", "200 °C": {"log10_of_the_rate_per_s": {"ωB97M-V": -12.3, "PBE0-D3(BJ)": -11.5, "r²SCAN-D4": -12.6, "ωB97M(2)": -14.4}, "spread_across_methods_in_powers_of_ten": 2.8, "in_ωB97M-V": {"set_by": "the products' parting", "ΔH_kJ_per_mol": 311, "log10_of_the_prefactor_of_exp(−ΔH/RT)_per_s": 22.0}}, "300 °C": {"log10_of_the_rate_per_s": {"ωB97M-V": -6.2, "PBE0-D3(BJ)": -5.6, "r²SCAN-D4": -6.4, "ωB97M(2)": -7.9}, "spread_across_methods_in_powers_of_ten": 2.3, "in_ωB97M-V": {"set_by": "the products' parting", "ΔH_kJ_per_mol": 310, "log10_of_the_prefactor_of_exp(−ΔH/RT)_per_s": 22.0}}, "400 °C": {"log10_of_the_rate_per_s": {"ωB97M-V": -2.0, "PBE0-D3(BJ)": -1.4, "r²SCAN-D4": -2.2, "ωB97M(2)": -3.4}, "spread_across_methods_in_powers_of_ten": 2.0, "in_ωB97M-V": {"set_by": "the products' parting", "ΔH_kJ_per_mol": 309, "log10_of_the_prefactor_of_exp(−ΔH/RT)_per_s": 22.0}}}, "species": [{"species": "Ir(acac)3", "name": "tris(acetylacetonato)iridium", "formula": "C15H21IrO6", "spin": "singlet", "spins_tried": ["singlet", "triplet", "quintet"], "starts_relaxed": {"by the learned potential": 46, "by DFT, until clearly higher": 4}, "in_PBE0-D3(BJ)": {"bonds_to_the_centre": [{"ligand": "acac", "count": 3, "binds": "by 2 of its 2 possible donor atoms", "distances_Å": {"Ir–O": [2.001, 2.001]}, "sum_of_those_bonds'_orders": 0.88, "ligand's_intrinsic_charge_e": -0.42}], "angles_degrees": {"O–Ir–O": [88, 90, 95, 176]}, "centre's_charge_e": {"intrinsic": 1.28, "Bader": 1.66}, "dipole_moment_D": 0.01, "highest_filled_level_eV": -5.66, "orbital_gap_eV": 4.68, "zero_point_energy_kJ_per_mol": 898.5, "entropy_at_298_K_J_per_mol_K": 684, "strongest_harmonic_infrared_bands_[cm⁻¹,km/mol]": [[1456, 277], [1474, 164], [1513, 201], [1576, 962], [1634, 1238]], "atoms_Å": "Ir 0.000 0.000 0.000; C 2.205 -0.102 -3.630; C 1.519 0.439 -2.413; O 0.974 -0.447 -1.689; C 1.532 1.816 -2.176; C 0.953 2.492 -1.099; C 1.070 3.984 -1.022; O 0.311 1.972 -0.138; H 2.635 0.685 -4.246; H 2.994 -0.790 -3.320; H 1.491 -0.676 -4.222; H 2.046 2.424 -2.905; H 1.653 4.395 -1.843; H 1.532 4.261 -0.073; H 0.070 4.422 -1.035; C -1.508 0.698 3.911; C -0.542 0.398 2.805; O -1.068 0.367 1.652; C 0.805 0.190 3.112; C 1.841 -0.092 2.218; C 3.229 -0.292 2.745; O 1.743 -0.207 0.960; H -1.035 0.675 4.890; H -1.946 1.684 3.745; H -2.324 -0.026 3.884; H 1.075 0.254 4.156; H 3.558 -1.306 2.510; H 3.289 -0.135 3.820; H 3.910 0.394 2.238; C -1.310 -4.040 0.098; C -1.292 -2.571 -0.197; O -0.280 -1.963 0.264; C -2.340 -2.008 -0.929; C -2.483 -0.670 -1.305; C -3.690 -0.254 -2.089; O -1.682 0.277 -1.048; H -0.448 -4.510 -0.380; H -2.221 -4.520 -0.253; H -1.206 -4.195 1.173; H -3.125 -2.681 -1.240; H -4.251 0.486 -1.515; H -3.371 0.229 -3.014; H -4.339 -1.095 -2.324"}}, {"species": "Ir(acac)2", "name": "bis(acetylacetonato)iridium", "formula": "C10H14IrO4", "spin": "doublet", "⟨S²⟩_in_ωB97M-V": 0.755, "spins_tried": ["doublet", "quartet"], "starts_relaxed": {"by the learned potential": 38, "by DFT, until clearly higher": 2}, "in_PBE0-D3(BJ)": {"bonds_to_the_centre": [{"ligand": "acac", "count": 2, "binds": "by 2 of its 2 possible donor atoms", "distances_Å": {"Ir–O": [1.965, 1.965]}, "sum_of_those_bonds'_orders": 1.01, "ligand's_intrinsic_charge_e": -0.42}], "angles_degrees": {"O–Ir–O": [87, 93, 180]}, "centre's_charge_e": {"intrinsic": 0.84, "Bader": 1.15}, "centre's_intrinsic_spin_population": 0.88, "dipole_moment_D": 0.0, "highest_filled_level_eV": -5.74, "orbital_gap_eV": 3.4, "zero_point_energy_kJ_per_mol": 596.9, "entropy_at_298_K_J_per_mol_K": 544, "strongest_harmonic_infrared_bands_[cm⁻¹,km/mol]": [[1322, 72], [1441, 239], [1470, 168], [1584, 696], [1596, 434]], "atoms_Å": "Ir 0.000 0.000 0.000; C -1.752 -1.525 3.541; C -0.711 -1.261 2.499; O -1.111 -0.535 1.530; C 0.569 -1.796 2.639; C 1.626 -1.628 1.746; C 2.951 -2.264 2.025; O 1.582 -0.958 0.661; H -1.374 -2.145 4.351; H -2.610 -2.017 3.079; H -2.106 -0.575 3.946; H 0.758 -2.393 3.519; H 3.721 -1.491 2.069; H 2.949 -2.825 2.957; H 3.213 -2.932 1.202; C -2.951 2.264 -2.025; C -1.626 1.629 -1.745; O -1.583 0.958 -0.661; C -0.569 1.796 -2.638; C 0.711 1.261 -2.499; C 1.751 1.525 -3.542; O 1.111 0.535 -1.530; H -2.950 2.825 -2.957; H -3.213 2.932 -1.202; H -3.720 1.491 -2.069; H -0.758 2.394 -3.518; H 2.103 0.575 -3.949; H 2.611 2.014 -3.079; H 1.374 2.147 -4.350"}}, {"species": "acac", "name": "the neutral radical of the acetylacetonato ligand", "formula": "C5H7O2", "smiles": "CC(=O)C=C(C)[O]", "spin": "doublet", "⟨S²⟩_in_ωB97M-V": 0.77}], "run_times": ["search over shapes, conformers and spins, with the learned potential OrbMol-v2, 3 runs (14 to 43 atoms): 49 to 623 s each on 4 vCPUs (AMD EPYC).", "PBE0-D3(BJ) relaxations and vibrations, in the DFT code (43 atoms): 839 s on 32 vCPUs (AMD EPYC).", "single points in four functionals, with PBE0's charges and bond orders, in the DFT code (43 atoms): 376 s on 32 vCPUs (AMD EPYC).", "PBE0-D3(BJ) relaxations and vibrations, in the DFT code (29 atoms): 952 s on 16 vCPUs (AMD EPYC).", "single points in four functionals, with PBE0's charges and bond orders, in the DFT code (29 atoms): 377 s on 16 vCPUs (AMD EPYC).", "PBE0-D3(BJ) relaxations and vibrations, in the DFT code (14 atoms): 62 s on 4 vCPUs (AMD EPYC).", "single points in four functionals, with PBE0's charges and bond orders, in the DFT code (14 atoms): 60 s on 4 vCPUs (AMD EPYC).", "PBE0 single points without and with spin–orbit coupling, in the DFT code, 2 runs (29 to 43 atoms): 37 to 141 s each on 16 vCPUs (AMD EPYC).", "PBE0 single points without and with spin–orbit coupling, in the DFT code (14 atoms): 97 s on 4 vCPUs (AMD EPYC).", "PBE0-D3(BJ) single points of the two unrelaxed fragments, in the DFT code (29 atoms): 26 s on 16 vCPUs (AMD EPYC)."]}